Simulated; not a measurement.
{"material": "amorphous Y₀.₈Ta₀.₂O₁.₇ on GaN", "family": "amorphous insulators on GaN and silicon carbide", "design": {"channel": "GaN", "host": "Y", "guest": "Ta", "share": 0.2, "nitrogen": 0}, "what": "one cell of amorphous Y₀.₈Ta₀.₂O₁.₇", "formula": "Ta7Y29O61", "method": "Quenched from the melt with the learned potential PET-MAD, which also gave the vibrations, and relaxed with its cell in r²SCAN (our DFT code). The gap with vibrations is from one snapshot, so its difference from the gap at rest is noisy. A gap is at Γ. It passes over one filled level for every 20 anions, and up to as many empty ones that are spread over fewer than ten atoms. The optical permittivity is from r²SCAN in VASP.", "check_against_measurements": {"summary": "Barriers for holes were compared with 18 photoemission values from three groups, mostly of simple oxides on GaN. A change of insulator within one group's values was 0.63 eV off, against 1.03 eV for predicting no change, but among the metal oxides alone it was hardly better than predicting no change. Barriers for electrons failed the same check (1.6 eV off, no better than no change), and oxynitrides, the interface's own dipole and the other properties are unchecked.", "properties": {"barrier for holes": {"bar": "missed, with an error in a change of 0.63 eV, where 0.5 was allowed and predicting no change gives 1.03", "least_change_taken_as_resolved": "0.65 eV"}}, "failed": {"barrier for electrons": "an error in a change of 1.63 eV, against a bar of 0.50 and 1.60 for predicting no change"}}, "known_limit": "Against 12 measured cases on GaN and SiC, ten of this method's conduction edges were within about 0.8 eV, as often high as low. MgO's was about 3 eV too low, and that of an oxide of Al and Ti 1.5 eV too high. So a change in the barrier for electrons between insulators was no better than predicting none.", "caveats": ["By our own rule, a cell is partly crystallised if its cations' strongest Bragg peak is over half a perfect crystal's. Glassy ones have 0.15 to 0.4 of it, and some lie between.", "The hybrid's gaps of these glasses can miss those of real films by about 2 eV either way. Silica's is 9.9 eV against a measured 8.9 (Afanas'ev and Stesmans, 2000), and MgO's barriers on GaN are 2.3 eV for holes and 0.1 for electrons, against a measured 1.2 and 2.8 (Supardan and colleagues, 2019)."], "quench_ps": 13.8, "partly_crystallised": false, "density_g_cm3": 5.8, "optical_permittivity_zz": 3.942, "gap_ev": {"r2scan": 4.305, "hse06": 5.307, "dielectric_dependent_pbe0": 6.099, "dielectric_dependent_pbe0_with_vibrations": 5.895}, "cations": {"Ta": {"anions_around": 5.857, "median_bond_angstrom": 1.977}, "Y": {"anions_around": 6.724, "median_bond_angstrom": 2.297}}, "largest_force_left_ev_angstrom": 0.031, "structure_from_learned_potential": {"lattice_angstrom": [[11.189, 0.0, 0.0], [0.0, 11.189, 0.0], [0.0, 0.0, 11.189]], "sites_fractional": [["O", 0.3401, 0.3356, 0.4762], ["Y", 0.1221, 0.3881, 0.0694], ["O", 0.7963, 0.6509, 0.0205], ["O", 0.7133, 0.5899, 0.2579], ["Y", 0.8473, 0.4933, 0.161], ["Y", 0.0065, 0.0226, 0.7065], ["O", 0.0844, 0.4314, 0.5242], ["Y", 0.9525, 0.2035, 0.2844], ["O", 0.4855, 0.4764, 0.0612], ["O", 0.7625, 0.3801, 0.0294], ["Y", 0.9084, 0.7009, 0.6175], ["O", 0.5128, 0.1058, 0.7086], ["O", 0.647, 0.1898, 0.9066], ["O", 0.3645, 0.905, 0.7485], ["O", 0.2484, 0.5165, 0.2086], ["Y", 0.301, 0.8069, 0.1267], ["Y", 0.709, 0.0277, 0.1819], ["Y", 0.4276, 0.4711, 0.5836], ["O", 0.2362, 0.8081, 0.3383], ["Y", 0.7337, 0.9632, 0.5153], ["O", 0.3621, 0.9837, 0.2331], ["O", 0.1377, 0.9323, 0.5468], ["Y", 0.205, 0.8232, 0.8461], ["Ta", 0.1989, 0.7819, 0.5057], ["O", 0.2403, 0.5935, 0.4995], ["O", 0.6327, 0.8802, 0.2864], ["O", 0.5031, 0.4168, 0.7594], ["O", 0.8063, 0.0883, 0.3615], ["O", 0.2577, 0.3864, 0.9417], ["Y", 0.8434, 0.5246, 0.8679], ["Y", 0.847, 0.2221, 0.9302], ["O", 0.8355, 0.5372, 0.5398], ["Ta", 0.3537, 0.102, 0.0962], ["O", 0.5502, 0.9186, 0.56], ["O", 0.0398, 0.7055, 0.4479], ["O", 0.5521, 0.6179, 0.5476], ["O", 0.3703, 0.1628, 0.9391], ["O", 0.1101, 0.1777, 0.3849], ["O", 0.8893, 0.041, 0.8668], ["Y", 0.7903, 0.8524, 0.8531], ["Y", 0.1038, 0.5318, 0.3535], ["Y", 0.9103, 0.3654, 0.6059], ["Ta", 0.3948, 0.0218, 0.629], ["O", 0.9944, 0.5192, 0.0072], ["O", 0.5381, 0.0976, 0.1032], ["O", 0.8787, 0.1232, 0.115], ["Y", 0.6777, 0.528, 0.4359], ["O", 0.6058, 0.8621, 0.7965], ["Y", 0.0363, 0.0241, 0.0146], ["Y", 0.1859, 0.2504, 0.5438], ["O", 0.3607, 0.8158, 0.5371], ["O", 0.2388, 0.3958, 0.7012], ["O", 0.7518, 0.1649, 0.5864], ["O", 0.6477, 0.2743, 0.2629], ["O", 0.8147, 0.7902, 0.4419], ["O", 0.0339, 0.2131, 0.6727], ["O", 0.3684, 0.9408, 0.006], ["Y", 0.3756, 0.5147, 0.8839], ["Ta", 0.1628, 0.5383, 0.6515], ["O", 0.3507, 0.0611, 0.4603], ["O", 0.0073, 0.5256, 0.7248], ["O", 0.8551, 0.8307, 0.1766], ["Ta", 0.4164, 0.5326, 0.2031], ["O", 0.1214, 0.8571, 0.0866], ["O", 0.8456, 0.3238, 0.4108], ["O", 0.9835, 0.6429, 0.2381], ["O", 0.7897, 0.6739, 0.7653], ["Ta", 0.7068, 0.2218, 0.4269], ["Y", 0.6693, 0.7452, 0.1437], ["O", 0.2775, 0.1333, 0.6735], ["O", 0.5808, 0.1001, 0.408], ["O", 0.1306, 0.721, 0.6694], ["O", 0.458, 0.6952, 0.2044], ["O", 0.0487, 0.24, 0.9611], ["Y", 0.5812, 0.2923, 0.0697], ["O", 0.3322, 0.6084, 0.7152], ["Y", 0.4492, 0.2427, 0.357], ["O", 0.8046, 0.3517, 0.7731], ["Y", 0.4676, 0.9019, 0.3781], ["O", 0.0067, 0.9397, 0.3286], ["O", 0.6787, 0.909, 0.0223], ["O", 0.3848, 0.2574, 0.1755], ["O", 0.8576, 0.9002, 0.6553], ["Y", 0.9889, 0.7162, 0.0471], ["Y", 0.5009, 0.7589, 0.6736], ["Y", 0.2076, 0.2239, 0.8373], ["Y", 0.1883, 0.0114, 0.3326], ["O", 0.143, 0.0183, 0.8498], ["Ta", 0.9328, 0.7937, 0.3244], ["O", 0.6027, 0.3431, 0.5115], ["O", 0.9982, 0.8115, 0.8797], ["O", 0.4848, 0.4634, 0.3327], ["O", 0.1832, 0.1073, 0.1367], ["Y", 0.5331, 0.0086, 0.9046], ["O", 0.0093, 0.3897, 0.2349], ["Y", 0.6248, 0.2689, 0.7241], ["O", 0.2892, 0.687, 0.9656]]}, "structure_after_r2scan": {"lattice_angstrom": [[11.331, -0.295, -0.003], [-0.295, 10.569, -0.089], [-0.003, -0.089, 11.535]], "sites_fractional": [["O", 0.3215, 0.349, 0.4692], ["Y", 0.1212, 0.3776, 0.0756], ["O", 0.7993, 0.6722, 0.0061], ["O", 0.7342, 0.5912, 0.2596], ["Y", 0.847, 0.4524, 0.1872], ["Y", 0.0153, 0.0069, 0.7134], ["O", 0.0823, 0.4254, 0.528], ["Y", 0.9514, 0.1776, 0.2942], ["O", 0.5049, 0.4868, 0.0425], ["O", 0.7736, 0.3836, 0.0216], ["Y", 0.8985, 0.6863, 0.6199], ["O", 0.5206, 0.1142, 0.7039], ["O", 0.6496, 0.1878, 0.8992], ["O", 0.379, 0.9164, 0.763], ["O", 0.2441, 0.5138, 0.2081], ["Y", 0.3048, 0.7936, 0.1285], ["Y", 0.6964, 0.0236, 0.1862], ["Y", 0.4175, 0.4703, 0.5904], ["O", 0.2454, 0.8104, 0.3507], ["Y", 0.7416, 0.9657, 0.5319], ["O", 0.3599, 0.0032, 0.2322], ["O", 0.1342, 0.9555, 0.5467], ["Y", 0.217, 0.8193, 0.8455], ["Ta", 0.1878, 0.7965, 0.5105], ["O", 0.2362, 0.6047, 0.5091], ["O", 0.6081, 0.8643, 0.2725], ["O", 0.5032, 0.423, 0.7541], ["O", 0.7919, 0.0739, 0.3683], ["O", 0.2631, 0.3961, 0.9553], ["Y", 0.8613, 0.5195, 0.881], ["Y", 0.849, 0.2098, 0.93], ["O", 0.8084, 0.5177, 0.549], ["Ta", 0.3609, 0.1111, 0.088], ["O", 0.5545, 0.9282, 0.5522], ["O", 0.0318, 0.7071, 0.4575], ["O", 0.534, 0.6271, 0.5414], ["O", 0.3877, 0.1783, 0.9381], ["O", 0.1241, 0.1702, 0.3655], ["O", 0.8947, 0.0249, 0.8699], ["Y", 0.7855, 0.8354, 0.8698], ["Y", 0.1111, 0.524, 0.3576], ["Y", 0.9058, 0.3494, 0.6038], ["Ta", 0.3947, 0.03, 0.6299], ["O", 0.9948, 0.5168, 0.0286], ["O", 0.5382, 0.1064, 0.1001], ["O", 0.8862, 0.116, 0.1173], ["Y", 0.667, 0.5549, 0.4327], ["O", 0.6126, 0.8571, 0.794], ["Y", 0.0435, 0.0215, 0.0071], ["Y", 0.1818, 0.224, 0.5364], ["O", 0.3486, 0.8471, 0.5548], ["O", 0.2363, 0.3971, 0.7054], ["O", 0.7423, 0.184, 0.5739], ["O", 0.6964, 0.2897, 0.2417], ["O", 0.7913, 0.7674, 0.4518], ["O", 0.0255, 0.1952, 0.6528], ["O", 0.3574, 0.944, 0.0082], ["Y", 0.3845, 0.5237, 0.8839], ["Ta", 0.1595, 0.5391, 0.6517], ["O", 0.3617, 0.0823, 0.4696], ["O", 0.0064, 0.5243, 0.7216], ["O", 0.8425, 0.827, 0.1919], ["Ta", 0.41, 0.4982, 0.1843], ["O", 0.1232, 0.8713, 0.1313], ["O", 0.8578, 0.3185, 0.4058], ["O", 0.98, 0.6328, 0.2542], ["O", 0.7968, 0.6591, 0.7712], ["Ta", 0.703, 0.2308, 0.4095], ["Y", 0.6587, 0.7249, 0.1362], ["O", 0.2825, 0.1415, 0.6789], ["O", 0.5737, 0.1103, 0.3625], ["O", 0.1312, 0.7347, 0.673], ["O", 0.4505, 0.6757, 0.1794], ["O", 0.0481, 0.2386, 0.9454], ["Y", 0.594, 0.3023, 0.0556], ["O", 0.3322, 0.6227, 0.7214], ["Y", 0.4341, 0.2519, 0.3581], ["O", 0.8174, 0.341, 0.7782], ["Y", 0.462, 0.9151, 0.3793], ["O", 0.9901, 0.9319, 0.3461], ["O", 0.6655, 0.9022, 0.0239], ["O", 0.3993, 0.2934, 0.1693], ["O", 0.8614, 0.8915, 0.6569], ["Y", 0.9824, 0.7183, 0.0716], ["Y", 0.4936, 0.7672, 0.6704], ["Y", 0.2201, 0.2294, 0.8417], ["Y", 0.1728, 0.9941, 0.2927], ["O", 0.1548, 0.0211, 0.8509], ["Ta", 0.9082, 0.7768, 0.3335], ["O", 0.5889, 0.344, 0.4819], ["O", 0.02, 0.8143, 0.9109], ["O", 0.4901, 0.4712, 0.3173], ["O", 0.1938, 0.1335, 0.1159], ["Y", 0.5316, 0.0052, 0.8993], ["O", 0.0176, 0.3727, 0.2396], ["Y", 0.6338, 0.2812, 0.7255], ["O", 0.2867, 0.6868, 0.9676]]}, "run_times": ["r²SCAN and HSE06 on the channel's crystal in our DFT code (4 atoms): 11 s on 16 vCPUs (Intel Xeon).", "melt, quench and vibrations of the glass with PET-MAD, 6 runs (97 atoms): 1,615 to 3,636 s each on 4 vCPUs (AMD EPYC).", "r²SCAN relaxation of the glass in our DFT code, 6 runs (97 atoms): 122 to 611 s each on 16 vCPUs (AMD EPYC, Intel Xeon).", "levels of the glass in our DFT code, once with HSE06 and twice with dielectric-dependent PBE0, 6 runs (97 atoms): 213 to 469 s each on 16 vCPUs (AMD EPYC, Intel Xeon).", "melt and quench of the insulator on the channel with PET-MAD, 10 runs (285 atoms): 750 to 3,340 s each on 16 vCPUs (AMD EPYC, Intel Xeon).", "r²SCAN relaxation of the stack in our DFT code, 10 runs (375 atoms): 489 to 903 s each on 16 vCPUs (AMD EPYC, Intel Xeon)."]}